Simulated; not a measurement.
{"formula": "Hg2O(NO3)", "space_group": "P2_1/c", "property": "Bader charges", "method": {"name": "r²SCAN+rVV10, with Bader's analysis of the density", "program": "our DFT code", "known_error": "In our tests on over 100 crystals, our DFT code's and VASP's mean charges of an element differed by 0.01 e in the median, and by about 0.3 e at most, in perchlorates, where our DFT code's match a calculation with all the electrons."}, "notes": ["Sites are numbered by element in the order of the structure's list, and are given only where an element's atoms differ by 0.05 e or more.", "A Bader charge is not an oxidation state: in a salt it's usually smaller, and in an alloy it also counts how the atoms share the space.", "Our own script averages the atoms' charges, and gives any maximum of the density on a bond between two like atoms of a non-metal or metalloid to those atoms.", "The values leave out spin–orbit coupling.", "The remaining notes are on the crystal's structure and ground state.", "The gap in r²SCAN+rVV10 is typically 20 to 30% too narrow, by our tests."], "values": {"mean_charges_e": {"Hg": 0.88, "N": 0.88, "O": -0.66}, "charges_of_unlike_sites_e": {"Hg1": 1.09, "Hg2": 0.66, "O1": -0.95, "O2": -0.55, "O3": -0.54, "O4": -0.6}, "mean_basin_volumes_Å3": {"Hg": 22.2, "N": 5.3, "O": 13.2}}, "structure": {"cell": {"a": 5.532, "b": 6.649, "c": 11.378, "beta": 101.06}, "sites": [["Hg", "4e", 0.0029, 0.1846, 0.2605], ["Hg", "4e", 0.3249, 0.5179, 0.5564], ["N", "4e", 0.4476, 0.0263, 0.6363], ["O", "4e", 0.0153, 0.5539, 0.6453], ["O", "4e", 0.2396, 0.1041, 0.6024], ["O", "4e", 0.3658, 0.5946, 0.8953], ["O", "4e", 0.4673, 0.6265, 0.2047]], "relaxed_in": "r²SCAN+rVV10", "starting_structure": "a calculated one from the Materials Project"}, "ground_state": {"method": "r²SCAN+rVV10", "program": "our DFT code", "energy_above_hull_meV_per_atom": 0, "magnetic_order": "none"}, "run_times": {"this_property": ["Our DFT code, r²SCAN+rVV10 single point with Bader charges (28 atoms, 108 k-points): 26 s on 16 vCPUs (AMD EPYC)."]}}